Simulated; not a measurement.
{"formula": "ZrTi3C2Sb2", "space_group": "P3m1", "property": "relaxed structure and formation energy", "method": {"name": "r²SCAN", "program": "dft", "known_error": "On compounds other than oxides and halides in our tests, it missed measured formation enthalpies by 0.06 eV per atom and volumes by 1.6% on average. Its competing phases and elements may have used any of our builds. Put on one zero, their energies agreed within 0.13 meV per atom in nine of ten, but about one magnetic run in fifty ended in another state."}, "notes": ["A learned potential took the relaxation's first steps, and DFT finished it. No distortion of lower symmetry was looked for, except any that an order of spins or orbitals brings, so the crystal may be unstable against one.", "The values with spin–orbit coupling rest on a further run, with no atom moved. All the others leave it out.", "The hull is built from a list of measured and predicted phases of these elements, in the same method. Most of those were relaxed by a learned potential and then loosely by DFT, which in a few left the potential's cell as it was.", "In our tests the cohesive energies of 22 transition metals missed by 0.4 eV per atom on average, and a compound carries its elements' errors in proportion.", "The states at the Fermi level are averaged over about 0.1 eV.", "A label such as Ti1 counts that element's sites, in the structure's order.", "Our list of phases has no other structure of this formula, so none was compared."], "structure": {"cell": {"a": 3.295, "c": 13.347}, "sites": [["Zr", "1a", 0, 0, 0], ["Ti", "1a", 0, 0, 0.3394], ["Ti", "1b", "1/3", "2/3", 0.4999], ["Ti", "1b", "1/3", "2/3", 0.8247], ["C", "1c", "2/3", "1/3", 0.4197], ["C", "1c", "2/3", "1/3", 0.9034], ["Sb", "1a", 0, 0, 0.6623], ["Sb", "1b", "1/3", "2/3", 0.1774]], "relaxed_in": "r²SCAN", "before_relaxation": {"source": "a calculated one from the Open Quantum Materials Database", "space_group": "P3m1", "cell": {"a": 3.294, "c": 13.442}, "sites": [["Zr", "1a", 0, 0, 0], ["Ti", "1a", 0, 0, 0.3407], ["Ti", "1b", "1/3", "2/3", 0.4993], ["Ti", "1b", "1/3", "2/3", 0.825], ["C", "1c", "2/3", "1/3", 0.4202], ["C", "1c", "2/3", "1/3", 0.9034], ["Sb", "1a", 0, 0, 0.6619], ["Sb", "1b", "1/3", "2/3", 0.178]]}}, "values": {"formation_energy_eV_per_atom": -0.785, "energy_above_hull_meV_per_atom": 59, "cohesive_energy_eV_per_atom": 5.79, "band_gap_eV": 0.0, "states_at_fermi_level_per_eV_per_atom": 0.64, "unenhanced_sommerfeld_coefficient_mJ_per_K2_per_mol_of_atoms": 1.5, "density_g_per_cm3": 6.65, "volume_Å3_per_atom": 15.68, "magnetic_order": "none", "formation_energy_with_spin_orbit_eV_per_atom": -0.785, "band_gap_with_spin_orbit_eV": 0.0, "states_at_fermi_level_with_spin_orbit_per_eV_per_atom": 0.64, "dimensions_of_bonding": 3, "is_polar": true, "nearest_neighbours_Å": {"Ti–C": 2.17, "Zr–C": 2.3, "Ti–Sb": 2.88}, "neighbours": {"Zr": "3 C at 2.30 Å, 3 Ti at 3.02 Å, 3 Sb at 3.04 Å and 6 Zr at 3.29 Å", "Ti1 and Ti2": "3 C at 2.18 Å, 9 Ti (3 at 2.87 and 6 at 3.29 Å) and 3 Sb at 2.88 Å", "Ti3": "3 C at 2.17 Å, 3 Sb at 2.88 Å, 3 Zr at 3.02 Å and 6 Ti at 3.29 Å", "C1": "6 Ti at 2.18 Å [CTi₆ octahedron, angles 82 to 98°]", "C2": "3 Ti at 2.17 Å and 3 Zr at 2.30 Å [CTi₃Zr₃ octahedron, angles 85 to 99°]", "Sb1": "6 Ti at 2.88 Å and 6 Sb at 3.29 Å", "Sb2": "3 Ti at 2.88 Å, 3 Zr at 3.04 Å and 6 Sb at 3.29 Å"}, "lowest_mixture_of_other_formulas": [{"formula": "Ti6C5", "space_group": "C2/m", "share_of_atoms": 0.55, "formation_energy_eV_per_atom": -0.984, "structure_is_from": "Alexandria"}, {"formula": "Zr5Sb9", "space_group": "P4/n", "share_of_atoms": 0.219, "formation_energy_eV_per_atom": -0.663, "structure_is_by_analogy": true}, {"formula": "ZrTi6Sb6", "space_group": "P6/mmm", "share_of_atoms": 0.163, "formation_energy_eV_per_atom": -0.629, "structure_is_by_analogy": true}, {"formula": "ZrSb", "space_group": "Cmcm", "share_of_atoms": 0.069, "formation_energy_eV_per_atom": -0.814, "structure_is_from": "the Materials Project"}], "energy_above_that_mixture_meV_per_atom": 59}, "notes_on_the_results": {"notes": ["Through its 3 C, Zr shares edges with 3 Ti, and corners with 6 Zr (Zr–C–Zr 92°) and 3 Ti. Through their 3 C, Ti1 and Ti2 each share edges with 3 Ti, and corners with 9 Ti (Ti–C–Ti 98 to 180°). Through its 3 C, Ti3 shares edges with 3 Zr, and corners with 3 Zr and 6 Ti (Ti–C–Ti 99°). That count leaves out Sb.", "The formation energy is relative to ω-Zr (lower in r²SCAN than its usual form), ω-Ti (lower in r²SCAN than its usual form), graphite and rhombohedral Sb.", "No lower state came from starting with parallel or opposed spins."]}, "run_times": {"relaxation_and_ground_state": ["The learned potential PET-MAD, first guess at the structure, which DFT may not use (8 atoms): 11 s on 4 vCPUs (AMD EPYC).", "r²SCAN single point, 9 runs: from 10 s (8 atoms, 288 k-points, light settings) to 32 s (16 atoms, 144 k-points, spin-polarised, light settings) on 4 vCPUs (AMD EPYC), summing to 2.6 min.", "r²SCAN single point, 2 runs (16 atoms, 144 k-points, spin-polarised, light settings): 17 s each on 16 vCPUs (AMD EPYC).", "r²SCAN relaxation, 2 runs (8 atoms): 10 s (432 k-points, 5 steps) and 14 s (900 k-points, 4 steps) on 16 vCPUs (AMD EPYC).", "r²SCAN single point with band energies (8 atoms, 432 k-points, bands at 221 k-points): 13 s on 16 vCPUs (AMD EPYC).", "r²SCAN single point with density of states (8 atoms, 225 k-points, 1,800-point k-mesh for the density of states): 26 s on 4 vCPUs (AMD EPYC).", "r²SCAN+SOC single point with density of states (8 atoms, 225 k-points, 1,800-point k-mesh for the density of states): 27 s on 16 vCPUs (AMD EPYC).", "Together these used 39 vCPU-minutes."]}}